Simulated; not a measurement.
{"series": "The Σ11 (554)/(-1-18)[1-10] asymmetric tilt boundary in fcc crystals", "what_changes": "the crystal", "about": "These values are gathered from the members' own records, and the series may have further members that aren't given here. A pair of members is compared in the methods that have both. The methods disagree on it if two put it in opposite orders, each by more than any stated margin, and it's otherwise too close to tell if one is within that margin. Signs are counted likewise. A percentage is null where the mean size is within the margin. Agreement between methods doesn't show that they're right.", "quantities": [{"quantity": "the boundary's energy, in J/m²", "methods_and_checks": ["DFT at 0 K in the DFT code, on the lowest form that a search with potentials found, but for any that was set aside. r²SCAN relaxed it, and PBEsol and RPBE are single points, scaled to their own bulk volumes. The parted faces keep the boundary's repeat, with no larger reconstruction, and may keep part of the boundary. This sort missed its lab check, of clean boundaries in metals. The median of three of our higher-energy boundaries stood for a polycrystal. The energies were measured hot, and ours are at 0 K. Works of separation are unchecked."], "members": [{"member": "Al", "r²SCAN": 0.478, "PBEsol": 0.397, "RPBE": 0.351}, {"member": "Cu", "note": "The grains are distorted even in their middles (an atom's neighbours lie up to 0.22 Å from their places), so the two boundaries interact. ", "r²SCAN": 0.67, "PBEsol": 0.696, "RPBE": 0.546}], "agreement": {"margin": 0.02, "all methods": {"on_each_member's_sign": {"agree": 2, "disagree": 0}, "on_each_pair's_order": {"agree": 1, "disagree": 0}}, "PBEsol against r²SCAN": {"on_each_member's_sign": {"agree": 2, "disagree": 0}, "on_each_pair's_order": {"agree": 1, "disagree": 0}, "mean_difference": -0.0275, "mean_absolute_difference_as_percent_of_the_mean_size": 9.3, "mean_absolute_difference_in_changes_between_members_as_percent_of_their_mean_size": 55.7}, "RPBE against r²SCAN": {"on_each_member's_sign": {"agree": 2, "disagree": 0}, "on_each_pair's_order": {"agree": 1, "disagree": 0}, "mean_difference": -0.126, "mean_absolute_difference_as_percent_of_the_mean_size": 21.9, "mean_absolute_difference_in_changes_between_members_as_percent_of_their_mean_size": 1.6}}}, {"quantity": "the work of separation, in J/m²", "methods_and_checks": ["DFT at 0 K in the DFT code, on the lowest form that a search with potentials found, but for any that was set aside. r²SCAN relaxed it, and PBEsol and RPBE are single points, scaled to their own bulk volumes. The parted faces keep the boundary's repeat, with no larger reconstruction, and may keep part of the boundary. This sort missed its lab check, of clean boundaries in metals. The median of three of our higher-energy boundaries stood for a polycrystal. The energies were measured hot, and ours are at 0 K. Works of separation are unchecked."], "members": [{"member": "Al", "r²SCAN": 1.63, "PBEsol": 1.77, "RPBE": 1.34}, {"member": "Cu", "note": "The grains are distorted even in their middles (an atom's neighbours lie up to 0.22 Å from their places), so the two boundaries interact. ", "r²SCAN": 2.83, "PBEsol": 2.98, "RPBE": 1.98}], "agreement": {"margin": 0.04, "all methods": {"on_each_member's_sign": {"agree": 2, "disagree": 0}, "on_each_pair's_order": {"agree": 1, "disagree": 0}}, "PBEsol against r²SCAN": {"on_each_member's_sign": {"agree": 2, "disagree": 0}, "on_each_pair's_order": {"agree": 1, "disagree": 0}, "mean_difference": 0.145, "mean_absolute_difference_as_percent_of_the_mean_size": 6.5, "mean_absolute_difference_in_changes_between_members_as_percent_of_their_mean_size": 0.8}, "RPBE against r²SCAN": {"on_each_member's_sign": {"agree": 2, "disagree": 0}, "on_each_pair's_order": {"agree": 1, "disagree": 0}, "mean_difference": -0.57, "mean_absolute_difference_as_percent_of_the_mean_size": 25.6, "mean_absolute_difference_in_changes_between_members_as_percent_of_their_mean_size": 46.7}}}, {"quantity": "the excess volume, in Å³/Å²", "methods_and_checks": ["DFT at 0 K in the DFT code, on the lowest form that a search with potentials found, but for any that was set aside. r²SCAN relaxed it, and PBEsol and RPBE are single points, scaled to their own bulk volumes. The parted faces keep the boundary's repeat, with no larger reconstruction, and may keep part of the boundary. This sort missed its lab check, of clean boundaries in metals. The median of three of our higher-energy boundaries stood for a polycrystal. The energies were measured hot, and ours are at 0 K. Works of separation are unchecked."], "members": [{"member": "Al", "r²SCAN": 0.26}, {"member": "Cu", "note": "The grains are distorted even in their middles (an atom's neighbours lie up to 0.22 Å from their places), so the two boundaries interact. ", "r²SCAN": 0.15}]}]}